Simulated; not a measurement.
{"formula": "RuGa2", "space_group": "Fddd", "property": "relaxed structure and ground state", "method": {"name": "PBEsol", "program": "VASP 6.6.1", "in_general": "The crystal is relaxed with density functional theory in VASP, a plane-wave PAW code, using PBEsol, a GGA functional, with spin. DFT starts from a learned potential's guess (PET-MAD or PET-OMat) where that lies near the starting structure, and from the starting structure too where the guess goes far. A few collinear magnetic orders are tried wherever a moment survives, and the relaxation keeps the starting symmetry unless such an order lowers it. All this is at 0 K, for perfectly ordered crystals, without zero-point energy, spin–orbit coupling, a Hubbard U or long-range dispersion forces. VASP gives the energies, forces and stresses, and our own optimiser moves the atoms and the cell, with the stress corrected for the finite cutoff."}, "structure": {"origin_choice": 2, "cell": {"a": 4.719, "b": 8.145, "c": 8.668}, "sites": [["Ru", "8a", 0.125, 0.125, 0.125], ["Ga", "16f", 0.125, 0.4556, 0.125]], "relaxed_in": "PBEsol", "starting_structure": "a calculated one from the Materials Project", "before_relaxation": {"space_group": "Fddd", "origin_choice": 2, "cell": {"a": 4.727, "b": 8.189, "c": 8.69}, "sites": [["Ru", "8a", 0.125, 0.125, 0.125], ["Ga", "16f", 0.125, 0.4559, 0.125]]}}, "values": {"volume_Å3_per_atom": 13.88, "density_g_per_cm3": 9.59, "formation_energy_eV_per_atom": -0.431, "band_gap_eV": 0.14, "least_direct_gap_eV": 0.96, "magnetic_order": "none"}, "notes_on_the_results": {"notes": ["Relaxed RuGa₂: space group Fddd, 6 atoms in the primitive cell, 13.88 Å³ per atom, 9.59 g/cm³", "Neighbours: Ru has 10 Ga (4 at 2.55, 2 at 2.69 and 4 at 2.73 Å) and 4 Ru at 3.20 Å. Ga has 5 Ru (2 at 2.55, 1 at 2.69 and 2 at 2.73 Å) and 5 Ga (2 at 2.57, 2 at 2.70 and 1 at 2.76 Å).", "Formation energy: −0.431 eV per atom, from hcp Ru (space group P6_3/mmc) and α-Ga (space group Cmce).", "Magnetism: no moments survive from a start with parallel spins.", "Band gap (PBEsol): 0.14 eV, indirect, from Γ to a point near k = (0.66, 0, 0). The least direct gap is 0.96 eV, at a point near k = (0, 0, 0.55). Here k is in the reciprocal axes of the conventional cell."]}, "run_times": {"this_calculation": ["VASP, PBEsol single point, 3 runs (6 atoms): from 19 s (63 k-points, spin-polarised, light settings) to 36 s (240 k-points) on 16 vCPUs (AMD EPYC), summing to 82 s.", "The learned potential PET-OMat, finite-difference Hessian to precondition DFT's relaxation, 2 runs (6 atoms): 9 to 12 s each on 4 vCPUs (AMD EPYC).", "VASP, PBEsol relaxation, 2 runs (6 atoms, 3 steps): 45 s (5×5×5 k-mesh) and 70 s (240 k-points) on 16 vCPUs (AMD EPYC).", "VASP, PBEsol single point with band energies (6 atoms, 240 k-points, bands at 304 k-points): 1.7 min on 16 vCPUs (AMD EPYC).", "Together these used 81 vCPU-minutes."]}}